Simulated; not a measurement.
{"formula": "K2ZnSnBr6", "space_group": "R3", "property": "relaxed structure and formation energy", "method": {"name": "r²SCAN+rVV10", "program": "dft"}, "notes": ["A learned potential took the relaxation's first steps, and DFT finished it. No distortion of lower symmetry was looked for, except any that an order of spins or orbitals brings, so the crystal may be unstable against one.", "The values with spin–orbit coupling rest on a further run, with no atom moved. All the others leave it out.", "The hull is built from a list of measured and predicted phases of these elements, in the same method. Most of those were relaxed by a learned potential and then loosely by DFT, which in a few left the potential's cell as it was.", "A label such as K1 counts that element's sites, in the structure's order.", "The formation energy is relative to bcc K, hcp Zn, grey Sn and solid Br₂.", "Our list of phases has no other structure of this formula, so none was compared.", "The gap of a halide in r²SCAN+rVV10 is typically 25 to 35% too narrow, by our tests."], "caution": "Some of these results are doubtful; see the notes after them.", "values": {"formation_energy_eV_per_atom": -1.291, "energy_above_hull_meV_per_atom": 81, "cohesive_energy_eV_per_atom": 2.88, "band_gap_eV": 2.94, "gap_is_direct": false, "least_direct_gap_eV": 2.97, "density_g_per_cm3": 3.47, "volume_Å3_per_atom": 35.45, "magnetic_order": "none", "formation_energy_with_spin_orbit_eV_per_atom": -1.286, "band_gap_with_spin_orbit_eV": 2.9, "least_direct_gap_with_spin_orbit_eV": 2.94, "dimensions_of_bonding": 3, "is_polar": true, "nearest_neighbours_Å": {"Zn–Br": 2.34, "Sn–Br": 2.72, "K–Br": 3.23}, "neighbours": {"K1": "6 Br (3 at 3.23 and 3 at 3.35 Å) [KBr₆ octahedron, angles 75 to 112°]", "K2": "6 Br at 3.29 Å [KBr₆ octahedron, angles 75 to 103°]", "Zn": "3 Br at 2.34 Å [ZnBr₃, with angles of 117°]", "Sn": "6 Br (3 at 2.72 and 3 at 3.41 Å) [SnBr₃ trigonal pyramid]", "Br1": "1 Zn at 2.34 Å, 2 K at 3.29 and 3.35 Å and 1 Sn at 3.41 Å", "Br2": "1 Sn at 2.72 Å and 2 K at 3.23 and 3.29 Å"}, "lowest_mixture_of_other_formulas": [{"formula": "K2ZnBr4", "space_group": "P2_1", "share_of_atoms": 0.525, "formation_energy_eV_per_atom": -1.598, "structure_is_from": "the Materials Project"}, {"formula": "KSn2Br5", "space_group": "I4/mcm", "share_of_atoms": 0.4, "formation_energy_eV_per_atom": -1.143, "structure_is_from": "the Materials Project"}, {"formula": "ZnBr2", "space_group": "I4_1/acd", "share_of_atoms": 0.075, "formation_energy_eV_per_atom": -1.011, "structure_is_from": "the Materials Project"}], "energy_above_that_mixture_meV_per_atom": 81}, "structure": {"cell": {"a": 7.672, "c": 20.865}, "sites": [["K", "3a", 0, 0, 0], ["K", "3a", 0, 0, 0.4889], ["Zn", "3a", 0, 0, 0.2415], ["Sn", "3a", 0, 0, 0.7767], ["Br", "9b", 0.0591, 0.3446, 0.8902], ["Br", "9b", 0.0698, 0.7382, 0.3773]], "relaxed_in": "r²SCAN+rVV10", "before_relaxation": {"source": "a calculated one from the Alexandria database", "space_group": "R3", "cell": {"a": 7.802, "c": 23.263}, "sites": [["K", "3a", 0, 0, 0], ["K", "3a", 0, 0, 0.4886], ["Zn", "3a", 0, 0, 0.2356], ["Sn", "3a", 0, 0, 0.7898], ["Br", "9b", 0.0465, 0.352, 0.8993], ["Br", "9b", 0.0552, 0.7078, 0.3963]]}}, "notes_on_the_results": {"notes": ["The crystal's relaxation moved far from the starting structure.", "Through its 3 Br, Zn shares corners with 3 Sn. Through its 6 Br, Sn shares corners with 3 Zn. That count leaves out K.", "No moments survive from a start with parallel spins.", "The band gap is indirect, from a point near k = (0.12, 0.23, 1.49) to the zone-boundary point k = (0, 0, 1.5). At their nearest, the two edges' k-points lie 0.29 Å⁻¹ apart. The least direct gap lies at the zone-boundary point k = (0, 0, 1.5). Here k is in the reciprocal axes of the conventional cell."], "on_the_method": {"known_error": "On compounds with a large volume per atom in our tests, it missed measured formation enthalpies by 0.06 eV per atom and volumes by 1.7% on average. Its competing phases and elements may have used any of our builds. Put on one zero, their energies agreed within 0.13 meV per atom in nine of ten, but about one magnetic run in fifty ended in another state."}}, "run_times": {"relaxation_and_ground_state": ["The learned potential PET-MAD, first guess at the structure, which DFT may not use (10 atoms): 13 s on 4 vCPUs (AMD EPYC).", "r²SCAN+rVV10 single point, 2 runs (10 atoms): 7 s (16 k-points) and 13 s (25 k-points, spin-polarised) on 4 vCPUs (Intel Xeon).", "r²SCAN+rVV10 relaxation, 2 runs (10 atoms): 13 s (3×3×3 k-mesh, 2 steps) and 32 s (25 k-points, 9 steps) on 4 vCPUs (Intel Xeon).", "r²SCAN+rVV10 relaxation (10 atoms, 5×5×5 k-mesh, 2 steps): 10 s on 16 vCPUs (Intel Xeon).", "r²SCAN+rVV10 single point with band energies, 2 runs (10 atoms, 3×3×3 k-mesh): 11 s (bands at 41 k-points) and 14 s (bands at 52 k-points) on 16 vCPUs (Intel Xeon).", "r²SCAN+rVV10 single point with band energies (10 atoms, 3×3×3 k-mesh, bands at 15 k-points): 16 s on 4 vCPUs (Intel Xeon).", "r²SCAN+rVV10+SOC single point with band energies (10 atoms, 16 k-points, bands at 8 k-points): 13 s on 16 vCPUs (Intel Xeon).", "Together these used 19 vCPU-minutes."]}}